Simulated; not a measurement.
{"formula": "LaTiIr", "space_group": "P4/nmm", "property": "orbital make-up of the electronic states", "method": {"name": "r²SCAN, with Löwdin's projections of the states", "program": "our DFT code", "known_error": "In our tests on 61 crystals, our DFT code and VASP agreed within 0.05 eV on a centre and 1 point on a share nine times in ten, but another choice of orbitals often changes a share by 10 to 60% of itself, and typically moves a centre by 0.1 eV, or by 0.3 for an early metal's d and 0.7 for a metal's p."}, "notes": ["Our DFT code projects the states on free atoms' orbitals, made orthogonal by Löwdin's method, and our own script averages over energy, so counts and shares are approximate.", "A shell's centre is the mean energy of the middle 80% of its filled states, over all its element's atoms, and its marks are the means around their 10% and 90% points. Its count includes its share of the bonds, so a formally empty shell has one too.", "Energies are from the Fermi level, and states are counted down to −12 eV, or −17 for La 5d and Ti 3d. A shell may have gaps between its marks, so its centre is a mean and needn't be a level. Weight in a distant band can pull a mark far out, and the centre too.", "Densities of states are of both spins, and are converged to about 5%, except beside narrow peaks and in dips. Those at the Fermi level are averaged over about 0.1 eV, so beside a steep edge they take in its tail.", "The rest of the states lies in shells that aren't named, such as most elements' outer s, or in no orbital, as between the atoms. Most metals' empty p shells aren't projected on, so their neighbours' counts and shares take in part of that weight.", "The d shell of La is wide enough to take in part of the neighbours' states, so its weight in the filled states and at the Fermi level can be too high.", "The f shell of La is empty in the free atom, so its count is mixed in from other states, and its weight in the filled states and at the Fermi level depends much on the projection.", "These states are calculated without spin–orbit coupling, which would split Ir 5d."], "values": {"filled_shells": {"La 5d": {"electrons_per_atom": 2.4, "centre_eV": -1.85, "lower_mark_eV": -4.2, "upper_mark_eV": -0.2}, "La 4f": {"electrons_per_atom": 0.2, "centre_eV": -1.86, "lower_mark_eV": -3.7, "upper_mark_eV": -0.1}, "Ti 3d": {"electrons_per_atom": 2.8, "centre_eV": -2.1, "lower_mark_eV": -3.8, "upper_mark_eV": -0.2}, "Ir 5d": {"electrons_per_atom": 8.0, "centre_eV": -3.04, "lower_mark_eV": -3.7, "upper_mark_eV": -2.2}}, "states_at_the_fermi_level_per_eV_per_atom": 1.26, "mean_states_per_eV_per_atom_in_ranges_from_the_fermi_level": {"−1.5 to 0 eV": 0.81, "−0.3 to 0 eV": 1.23, "0 to 0.3 eV": 0.98, "0 to 1.5 eV": 1.06}, "shares_at_the_fermi_level_percent": {"La 5d": 36, "Ti 3d": 34, "Ir 5d": 9, "La 4f": 4, "the rest": 17}, "states_at_the_fermi_level_per_eV_per_atom_of_its_element": {"La 5d": 1.38, "La 4f": 0.14, "Ti 3d": 1.3, "Ir 5d": 0.33}}, "structure": {"origin_choice": 2, "cell": {"a": 4.482, "c": 6.667}, "sites": [["La", "2c", 0.25, 0.25, 0.3661], ["Ti", "2a", 0.75, 0.25, 0], ["Ir", "2c", 0.25, 0.25, 0.8108]], "relaxed_in": "r²SCAN", "starting_structure": "a calculated one from the Alexandria database"}, "ground_state": {"method": "r²SCAN", "program": "our DFT code", "energy_above_hull_meV_per_atom": 15, "magnetic_order": "none"}, "notes_on_the_results": {"notes": ["Within 1.5 eV of the Fermi level the density of states, per eV and atom and averaged over about 0.1 eV, is highest (1.99) at the upper end of that range. Within 1.5 eV of the Fermi level it is lowest (0.40) at the lower end of that range."]}, "run_times": {"this_property": ["Our DFT code, r²SCAN single point with density of states (6 atoms, 384 k-points, 2,250-point k-mesh for the density of states): 39 s on 4 vCPUs (AMD EPYC)."]}}